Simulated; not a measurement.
{"formula": "HoRuGa3", "space_group": "Pm-3m", "property": "Bader charges", "method": {"name": "r²SCAN, with Bader's analysis of the density", "program": "our DFT code", "known_error": "In our tests on ten compounds of lanthanides with 4f in the core, our DFT code's charge on the lanthanide was 0.03 to 0.08 e higher than VASP's, and no other element's differed by more."}, "notes": ["Sites are numbered by element in the order of the structure's list, and are given only where an element's atoms differ by 0.05 e or more.", "A Bader charge is not an oxidation state: in a salt it's usually smaller, and in an alloy it also counts how the atoms share the space.", "Our own script averages the atoms' charges, and gives any maximum of the density on a bond between two like atoms of a non-metal or metalloid to those atoms.", "Electrons between the atoms, as in an electride, count as an atom's unless the density has a maximum there.", "The remaining notes are on the crystal's structure and ground state.", "Ho is calculated as trivalent, with its 4f electrons held in the core, so their moment and levels are left out. Its PAW file is pslibrary's, regenerated with an added f projector that was set by agreement with VASP."], "structure": {"cell": {"a": 6.358}, "sites": [["Ho", "3c", 0, 0.5, 0.5], ["Ru", "3d", 0.5, 0, 0], ["Ga", "1b", 0.5, 0.5, 0.5], ["Ga", "8g", 0.2107, 0.2107, 0.2107]], "relaxed_in": "r²SCAN", "starting_structure": "a calculated one from the Materials Project"}, "values": {"mean_charges_e": {"Ho": 1.5, "Ru": -1.0, "Ga": -0.17}, "charges_of_unlike_sites_e": {"Ga1": -0.64, "Ga2": -0.11}, "mean_basin_volumes_Å3": {"Ho": 15.4, "Ru": 19.7, "Ga": 16.9}}, "ground_state": {"method": "r²SCAN", "program": "our DFT code", "energy_above_hull_meV_per_atom": 0, "magnetic_order_without_4f_moments": "none"}, "run_times": {"this_property": ["Our DFT code, r²SCAN single point with Bader charges (15 atoms, 500 k-points): 36 s on 4 vCPUs (AMD EPYC)."]}}